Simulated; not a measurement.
{"formula": "Na4ZnP2", "space_group": "R-3m", "property": "Bader charges", "method": {"name": "r²SCAN+rVV10, with Bader's analysis of the density", "program": "our DFT code", "known_error": "In our tests on over 100 crystals, our DFT code's and VASP's mean charges of an element differed by 0.01 e in the median, and by about 0.3 e at most, in perchlorates, where our DFT code's match a calculation with all the electrons."}, "notes": ["A Bader charge is not an oxidation state: in a salt it's usually smaller, and in an alloy it also counts how the atoms share the space.", "Our own script averages the atoms' charges, and gives any maximum of the density on a bond between two like atoms of a non-metal or metalloid to those atoms.", "The remaining notes are on the crystal's structure and ground state.", "The gap in r²SCAN+rVV10 is typically 20 to 30% too narrow, by our tests."], "structure": {"cell": {"a": 4.943, "c": 24.331}, "sites": [["Na", "6c", 0, 0, 0.208], ["Na", "6c", 0, 0, 0.3963], ["Zn", "3a", 0, 0, 0], ["P", "6c", 0, 0, 0.0899]], "relaxed_in": "r²SCAN+rVV10", "starting_structure": "a calculated one, made by putting other elements into a structure from the Materials Project or the Crystallography Open Database and relaxing it with the learned potential PET-OMat"}, "values": {"mean_charges_e": {"Na": 0.81, "Zn": 0.11, "P": -1.68}, "mean_basin_volumes_Å3": {"Na": 11.0, "Zn": 29.6, "P": 48.9}}, "ground_state": {"method": "r²SCAN+rVV10", "program": "our DFT code", "energy_above_hull_meV_per_atom": 19, "magnetic_order": "none"}, "run_times": {"this_property": ["Our DFT code, r²SCAN+rVV10 single point with Bader charges (7 atoms, 256 k-points): 17 s on 4 vCPUs (Intel Xeon)."]}}